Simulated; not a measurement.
{"formula": "Sr2Mg5In3", "space_group": "Ibam", "property": "Bader charges", "method": {"name": "r²SCAN, with Bader's analysis of the density", "program": "our DFT code", "known_error": "In our tests on over 100 crystals, our DFT code's and VASP's mean charges of an element differed by 0.01 e in the median, and by about 0.3 e at most, in perchlorates, where our DFT code's match a calculation with all the electrons."}, "notes": ["Sites are numbered by element in the order of the structure's list, and are given only where an element's atoms differ by 0.05 e or more.", "A Bader charge is not an oxidation state: in a salt it's usually smaller, and in an alloy it also counts how the atoms share the space.", "Our own script averages the atoms' charges, and gives any maximum of the density on a bond between two like atoms of a non-metal or metalloid to those atoms.", "Electrons between the atoms, as in an electride, count as an atom's unless the density has a maximum there."], "values": {"mean_charges_e": {"Sr": 1.35, "Mg": 0.94, "In": -2.46}, "charges_of_unlike_sites_e": {"Mg1": 1.31, "Mg2": 1.09, "Mg3": 0.6, "In1": -2.08, "In2": -2.66}, "mean_basin_volumes_Å3": {"Sr": 23.1, "Mg": 14.7, "In": 54.6}}, "structure": {"cell": {"a": 12.693, "b": 13.298, "c": 6.717}, "sites": [["Sr", "8j", 0.2472, 0.1252, 0], ["Mg", "4a", 0, 0, 0.25], ["Mg", "8g", 0, 0.2507, 0.25], ["Mg", "8j", 0.1415, 0.3831, 0], ["In", "4b", 0.5, 0, 0.25], ["In", "8j", 0.137, 0.8703, 0]], "relaxed_in": "r²SCAN", "starting_structure": "a calculated one from the Alexandria database"}, "ground_state": {"method": "r²SCAN", "program": "our DFT code", "energy_above_hull_meV_per_atom": 50, "magnetic_order": "none"}, "run_times": {"this_property": ["Our DFT code, r²SCAN single point with Bader charges (20 atoms, 160 k-points): 17 s on 16 vCPUs (AMD EPYC)."]}}